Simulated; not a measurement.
{"formula": "Ti4Pd5Cu", "space_group": "P4/mmm", "property": "Bader charges", "method": {"name": "r²SCAN, with Bader's analysis of the density", "program": "our DFT code", "known_error": "In our tests on over 100 crystals, our DFT code's and VASP's mean charges of an element differed by 0.01 e in the median, and by about 0.3 e at most, in perchlorates, where our DFT code's match a calculation with all the electrons."}, "notes": ["Sites are numbered by element in the order of the structure's list, and are given only where an element's atoms differ by 0.05 e or more.", "A Bader charge is not an oxidation state: in a salt it's usually smaller, and in an alloy it also counts how the atoms share the space.", "Our own script averages the atoms' charges, and gives any maximum of the density on a bond between two like atoms of a non-metal or metalloid to those atoms.", "Electrons between the atoms, as in an electride, count as an atom's unless the density has a maximum there.", "The remaining notes are on the crystal's structure and ground state.", "r²SCAN can give a metal moments that are too large, or that the real one lacks, and can choose the wrong order."], "structure": {"cell": {"a": 3.302, "c": 13.949}, "sites": [["Ti", "2g", 0, 0, 0.1036], ["Ti", "2g", 0, 0, 0.308], ["Pd", "1c", 0.5, 0.5, 0], ["Pd", "2h", 0.5, 0.5, 0.2019], ["Pd", "2h", 0.5, 0.5, 0.4033], ["Cu", "1b", 0, 0, 0.5]], "relaxed_in": "r²SCAN", "starting_structure": "a calculated one from the Alexandria database"}, "values": {"mean_charges_e": {"Ti": 1.4, "Pd": -1.12, "Cu": 0.02}, "charges_of_unlike_sites_e": {"Ti1": 1.35, "Ti2": 1.45, "Pd1": -1.32, "Pd2": -1.32, "Pd3": -0.82}, "mean_basin_volumes_Å3": {"Ti": 10.3, "Pd": 19.7, "Cu": 12.6}}, "ground_state": {"method": "r²SCAN", "program": "our DFT code", "energy_above_hull_meV_per_atom": 83, "magnetic_order": "antiferromagnetic"}, "run_times": {"this_property": ["Our DFT code, r²SCAN single point with Bader charges (20 atoms, 288 k-points, spin-polarised): 51 s on 16 vCPUs (AMD EPYC)."]}}